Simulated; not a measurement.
{"material": "amorphous Zn₅₄Sn₄₆ oxide", "family": "amorphous oxide semiconductors", "design": {"base": "Zn", "second": "Sn", "second_percent": 46, "third": null, "third_percent": 0, "fourth": null, "fourth_percent": 0}, "nominal_atomic_percent": {"O": 59.35, "Sn": 18.7, "Zn": 21.95}, "method": "One cell of this glass, which learned potentials quenched from the melt and DFT then relaxed. One cell's values scatter about the glass's. Springs kept the hot anions from pairing. So fast a quench leaves more disorder than a real glass has, and the composition may really crystallise or unmix. VASP then calculated the cells in r²SCAN+rVV10 at one k-point, without spin. A cell counts as relaxed if no force is over 0.15 eV/Å. A learned potential proposes how the ions follow a strain or a field, and directions in which it slides are pinned. That can leave one cell's modulus a fifth too high. The moduli are Voigt's averages, an upper bound. Neighbours are counted within 1.32 times the cation's usual distance to its three nearest anions, and their means are over the cations. The mean bond length averages each kind of bond's median. The formation energy is from the elements' crystals and molecules, whose runs had their own cutoff and k-meshes, with no correction. The electrons' responses are plain r²SCAN's. The spectrum is of independent electrons on a finer mesh, with the empty bands raised by HSE06's shift. Tauc's line is fitted where α is 30,000 to 200,000 per cm, and no gap is given where it ends well below the cells' lowest transitions. The index is at 633 nm, from ε∞ in a finite field, with that spectrum's dispersion.", "check_against_measurements": {"summary": "Against measurements on dense films and bulk glasses of oxides and oxynitrides, this method's mean error, and its root-mean-square error in a change, were: density 1% low and 5% (45 cases); Young's modulus 18% low and 21% (29 cases); index 1% high and 3% (34 cases); dielectric constant κ 3% low and 37% (76 cases); Tauc gap 13% low and 23% (31 cases, and 1 with no value). Over amorphous materials of all sorts, they were 1% high and 2% for 50 bond lengths, and 1% high and 13% for 53 coordination numbers. No formation energy or thermal conductivity was compared.", "properties": {"density": {"bar": "met", "least_change_taken_as_resolved": "12%"}, "Young's modulus": {"bar": "missed, with an error in a change of 21% (23% among films), against a bar of 11% and 64% for predicting no change", "least_change_taken_as_resolved": "26%"}, "refractive index": {"bar": "missed, with an error in a change of 4.1% among films, against a bar of 3.5% and 19% for predicting no change", "least_change_taken_as_resolved": "7%"}, "dielectric constant κ": {"bar": "missed, with an error in a change of 37% (45% among films), against a bar of 15% and 90% for predicting no change", "least_change_taken_as_resolved": "57%"}, "mean bond length": {"bar": "missed, with an error in a change of 2.7% among films, against a bar of 2% and 22% for predicting no change", "least_change_taken_as_resolved": "4%"}, "mean coordination number": {"bar": "missed, with an error in a change of 13% (15% among films), against a bar of 10% and 69% for predicting no change", "least_change_taken_as_resolved": "17%"}}}, "atoms_in_the_cell": {"O": 60, "Sn": 19, "Zn": 22}, "density_g_per_cm3": 6.211, "youngs_modulus_gpa": 119.561, "mean_coordination": 5.146, "mean_bond_length_angstrom": 2.049, "formation_energy_ev_per_atom": -1.662, "bulk_modulus_gpa": 109.289, "shear_modulus_gpa": 45.368, "failures": [], "structure_from_the_learned_potential": {"cubic_cell_side_angstrom": 10.771, "positions_angstrom": {"O": [[3.345, 3.093, 1.085], [3.933, 4.001, 6.509], [0.419, 2.221, 0.091], [2.379, 5.612, 1.614], [6.675, 10.461, 2.147], [2.58, 0.425, 10.19], [10.695, 10.069, 10.307], [2.25, 3.624, 3.875], [3.589, 9.578, 4.067], [6.889, 7.829, 1.837], [10.077, 7.158, 0.409], [10.761, 4.473, 1.568], [5.885, 10.069, 5.332], [7.96, 10.468, 10.139], [9.477, 0.922, 5.748], [5.494, 3.28, 9.18], [7.96, 2.579, 9.984], [3.02, 2.504, 8.499], [5.25, 0.775, 10.614], [7.86, 7.834, 9.251], [1.718, 6.123, 6.859], [1.302, 8.135, 1.838], [6.073, 6.807, 4.392], [1.395, 1.277, 5.397], [7.975, 4.941, 1.034], [5.468, 5.294, 1.953], [9.499, 9.762, 1.781], [0.56, 9.165, 4.71], [3.775, 9.669, 1.112], [4.113, 7.915, 6.172], [9.013, 3.93, 7.112], [8.793, 6.855, 5.934], [10.022, 4.389, 9.573], [10.403, 9.257, 7.543], [2.43, 7.962, 9.624], [8.984, 1.717, 1.507], [0.89, 3.728, 6.693], [0.464, 6.157, 4.083], [8.435, 9.453, 4.768], [3.532, 5.972, 4.318], [4.586, 5.481, 10.262], [6.771, 1.615, 4.516], [4.728, 10.287, 8.199], [4.759, 6.079, 7.818], [9.014, 7.193, 3.055], [6.501, 4.424, 6.406], [5.21, 3.789, 4.083], [10.162, 6.715, 8.45], [7.844, 9.833, 7.491], [0.089, 1.115, 7.938], [2.035, 4.937, 9.482], [7.194, 5.215, 9.351], [4.052, 1.29, 6.055], [2.259, 9.768, 7.062], [1.555, 0.504, 2.232], [8.07, 4.515, 3.806], [4.048, 1.34, 3.007], [6.69, 1.796, 7.217], [6.335, 2.7, 1.446], [5.368, 8.456, 10.047]], "Sn": [[8.094, 9.069, 2.933], [4.061, 9.986, 6.153], [3.649, 9.533, 9.802], [6.123, 4.339, 0.238], [3.555, 1.033, 1.128], [8.905, 7.979, 7.514], [10.656, 0.522, 1.143], [7.244, 6.042, 2.831], [4.957, 5.827, 5.834], [3.824, 4.422, 8.582], [7.156, 1.077, 0.583], [5.451, 2.684, 5.735], [0.469, 5.107, 8.098], [0.274, 6.409, 2.142], [7.624, 0.216, 5.829], [3.713, 4.471, 2.814], [7.389, 3.514, 8.201], [9.441, 3.461, 0.457], [0.446, 10.509, 6.193]], "Zn": [[2.946, 6.431, 10.756], [1.641, 3.912, 0.584], [5.496, 8.927, 1.241], [0.844, 8.392, 10.712], [1.399, 1.611, 9.206], [1.809, 9.395, 3.2], [10.195, 2.478, 6.576], [5.365, 0.164, 3.643], [6.944, 3.073, 3.238], [10.152, 7.625, 4.747], [4.718, 1.454, 8.754], [8.947, 6.081, 9.964], [2.447, 2.474, 6.536], [8.963, 8.809, 0.044], [2.247, 1.709, 3.765], [1.692, 5.098, 5.111], [9.554, 10.706, 8.76], [5.938, 6.785, 9.188], [2.289, 7.838, 7.124], [6.578, 9.626, 8.944], [8.331, 5.004, 5.631], [4.234, 7.8, 4.113]]}}, "structure_relaxed_by_dft": {"cubic_cell_side_angstrom": 10.755, "positions_angstrom": {"O": [[3.359, 3.102, 1.067], [3.929, 3.987, 6.497], [0.411, 2.21, 0.101], [2.375, 5.615, 1.626], [6.666, 10.446, 2.142], [2.575, 0.435, 10.169], [10.678, 10.055, 10.289], [2.253, 3.615, 3.875], [3.595, 9.572, 4.055], [6.87, 7.809, 1.826], [10.066, 7.133, 0.402], [10.744, 4.463, 1.581], [5.879, 10.053, 5.323], [7.944, 10.456, 10.12], [9.463, 0.912, 5.729], [5.476, 3.284, 9.164], [7.951, 2.569, 9.97], [3.006, 2.511, 8.485], [5.241, 0.777, 10.6], [7.844, 7.822, 9.243], [1.766, 6.095, 6.891], [1.31, 8.123, 1.823], [6.083, 6.8, 4.393], [1.381, 1.281, 5.392], [7.958, 4.927, 1.035], [5.455, 5.296, 1.949], [9.473, 9.738, 1.774], [0.565, 9.161, 4.694], [3.757, 9.656, 1.109], [4.115, 7.914, 6.18], [9.006, 3.913, 7.108], [8.76, 6.851, 5.915], [10.01, 4.373, 9.567], [10.388, 9.237, 7.533], [2.427, 7.947, 9.577], [8.964, 1.708, 1.52], [0.883, 3.729, 6.668], [0.471, 6.151, 4.093], [8.43, 9.438, 4.763], [3.532, 5.97, 4.311], [4.572, 5.489, 10.244], [6.775, 1.619, 4.511], [4.722, 10.285, 8.182], [4.767, 6.068, 7.796], [9.005, 7.177, 3.044], [6.5, 4.409, 6.4], [5.215, 3.803, 4.082], [10.137, 6.696, 8.42], [7.824, 9.812, 7.477], [0.078, 1.117, 7.924], [2.018, 4.928, 9.486], [7.183, 5.204, 9.336], [4.039, 1.288, 6.028], [2.254, 9.762, 7.064], [1.554, 0.509, 2.225], [8.072, 4.503, 3.799], [4.048, 1.354, 3.0], [6.67, 1.78, 7.219], [6.316, 2.698, 1.442], [5.348, 8.445, 10.028]], "Sn": [[8.072, 9.047, 2.932], [4.054, 9.976, 6.146], [3.638, 9.527, 9.781], [6.098, 4.334, 0.236], [3.547, 1.038, 1.124], [8.884, 7.971, 7.499], [10.634, 0.511, 1.147], [7.238, 6.025, 2.823], [4.953, 5.8, 5.814], [3.803, 4.43, 8.566], [7.142, 1.077, 0.583], [5.446, 2.674, 5.72], [0.464, 5.09, 8.09], [0.277, 6.4, 2.149], [7.609, 0.215, 5.821], [3.709, 4.467, 2.81], [7.375, 3.504, 8.19], [9.43, 3.449, 0.467], [0.448, 10.489, 6.191]], "Zn": [[2.945, 6.437, 10.753], [1.641, 3.913, 0.582], [5.471, 8.903, 1.243], [0.835, 8.371, 10.676], [1.387, 1.619, 9.192], [1.822, 9.38, 3.186], [10.183, 2.47, 6.541], [5.35, 0.152, 3.626], [6.953, 3.06, 3.225], [10.144, 7.625, 4.749], [4.713, 1.461, 8.74], [8.929, 6.063, 9.947], [2.441, 2.471, 6.522], [8.935, 8.782, 0.04], [2.238, 1.699, 3.761], [1.691, 5.087, 5.122], [9.533, 10.692, 8.749], [5.934, 6.785, 9.168], [2.319, 7.82, 7.18], [6.557, 9.625, 8.932], [8.334, 4.992, 5.622], [4.252, 7.798, 4.118]]}}, "run_times": ["melt and quench on the learned potential PET-MAD-S 1.6 (with VASP's single points, to correct its pressure), 6 runs (98 to 101 atoms): 2,330 to 6,195 s each on 16 vCPUs (AMD EPYC, Intel Xeon).", "r²SCAN+rVV10 relaxation in VASP, 6 runs (98 to 101 atoms): 693 to 2,599 s each on 16 vCPUs (AMD EPYC, Intel Xeon).", "r²SCAN response to a field in VASP, 4 runs (98 to 101 atoms): 2,391 to 3,708 s each on 16 vCPUs (AMD EPYC).", "r²SCAN+rVV10 force constants in VASP, 4 runs (98 to 101 atoms): 1,531 to 8,090 s each on 16 vCPUs (AMD EPYC).", "r²SCAN+rVV10 elastic constants in VASP, 6 runs (98 to 101 atoms): 2,512 to 8,222 s each on 16 vCPUs (AMD EPYC, Intel Xeon).", "HSE06 levels in VASP, 4 runs (98 to 101 atoms): 207 to 397 s each on 16 vCPUs (AMD EPYC, Intel Xeon).", "r²SCAN optical spectrum in VASP, 4 runs (98 to 101 atoms): 1,456 to 2,253 s each on 16 vCPUs (AMD EPYC)."]}